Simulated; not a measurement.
{"formula": "Ca2MgO3", "space_group": "Immm", "property": "spin–orbit splittings at the band edges", "method": {"name": "r²SCAN with spin–orbit coupling", "program": "dft", "known_error": "In our tests on 11 semiconductors with no atom heavier than tellurium, r²SCAN's split-off energies were typically 5% under the measured ones (in Carrier and Wei, arXiv:cond-mat/0403409), while its gaps are usually too narrow, and its spin splittings have had only one test against measurement (Sakano et al., arXiv:1205.3005)."}, "notes": ["The bands, and so the gap, were made self-consistent with spin–orbit coupling, with no atom moved.", "The crystal has an inversion, which with time reversal keeps every level twofold, so no band's spins are split.", "Coordinates of k are in the reciprocal axes of the conventional cell.", "The remaining notes are on the crystal's structure and ground state.", "The gap in r²SCAN is typically 20 to 30% too narrow, by our tests."], "structure": {"cell": {"a": 3.237, "b": 4.675, "c": 9.793}, "sites": [["Ca", "4i", 0, 0, 0.3343], ["Mg", "2a", 0, 0, 0], ["O", "2d", 0.5, 0, 0.5], ["O", "4j", 0.5, 0, 0.1514]], "relaxed_in": "r²SCAN", "starting_structure": "a calculated one from the Alexandria database"}, "values": {"r²SCAN_gap_without_the_coupling_eV": 4.76, "r²SCAN_gap_with_the_coupling_eV": 4.75, "valence_top_at": "Γ", "conduction_bottom_at": "zone-boundary point k = (0, 0, 1)", "valence_spin_splitting_meV": 0, "valence_spin_splitting_coefficient_α_eV_Å": 0, "conduction_spin_splitting_meV": 0, "conduction_spin_splitting_coefficient_α_eV_Å": 0}, "ground_state": {"method": "r²SCAN", "program": "dft", "energy_above_hull_meV_per_atom": 94, "magnetic_order": "none"}, "notes_on_the_results": {"notes": ["Without the coupling, the valence edge at Γ has three levels within 76 meV. With it, the second pair of levels there lies 35 meV lower than the first, and the third 88 meV lower. The closest fit to one threefold level has a split-off energy of 39 meV. That doesn't count as a value, since unrelated levels can fit so small an energy by chance.", "Without the coupling, the conduction edge isn't a threefold level that lies clear of the other bands, so it gets no split-off energy."]}, "run_times": {"this_property": ["r²SCAN+SOC single point with band energies (6 atoms, 128 k-points, with a search for the band edges over many further k-points): 6 s on 16 vCPUs (AMD EPYC)."]}}